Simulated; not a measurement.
{"series": "Exchange of NEt2 in M(NEt2)3 with HF, in the gas", "what_changes": "the central atom, M", "about": "These values are gathered from the members' own records, and the series may have further members that aren't given here. A pair of members is compared in the methods that have both. The methods disagree on it if two put it in opposite orders, each by more than any stated margin, and it's otherwise too close to tell if one is within that margin. Signs are counted likewise. A percentage is null where the mean size is within the margin. Agreement between methods doesn't show that they're right.", "quantities": [{"quantity": "the reaction's enthalpy at 298 K, in kJ/mol", "methods_and_checks": ["Single points, in Gaussian bases, on PBE0-D3(BJ) structures, with shared vibrational and spin–orbit terms. CCSD(T) is in a triple-zeta basis, with MP2's correction to quadruple zeta. A member may never have been made. The check that follows covers only the members that are marked as within it. On 30 measured exchange enthalpies (nearly all the mean, per ligand, of replacing all of a centre's halides, methyls or hydrides with HF or water), ωB97M-V is off by a mean of 5 kJ/mol (11%), and passes the marks that were set beforehand."], "members": [{"member": "B(NEt2)3", "ωB97M-V": -70.8, "PBE0-D3(BJ)": -68.2, "r²SCAN-D4": -77.0, "ωB97M(2)": -69.3, "CCSD(T)": -67.4}, {"member": "Al(NEt2)3", "ωB97M-V": -105.5, "PBE0-D3(BJ)": -103.0, "r²SCAN-D4": -111.1, "ωB97M(2)": -108.6, "CCSD(T)": -109.8}, {"member": "Ga(NEt2)3", "ωB97M-V": -62.1, "PBE0-D3(BJ)": -62.1, "r²SCAN-D4": -68.4, "ωB97M(2)": -63.6, "CCSD(T)": -57.4}, {"member": "In(NEt2)3", "ωB97M-V": -67.0, "PBE0-D3(BJ)": -66.2, "r²SCAN-D4": -77.3, "ωB97M(2)": -66.6, "CCSD(T)": -57.9}], "agreement": {"margin": 4.0, "all methods": {"on_each_member's_sign": {"agree": 4, "disagree": 0}, "on_each_pair's_order": {"agree": 4, "disagree": 0, "too_close_to_tell": 2}}, "PBE0-D3(BJ) against ωB97M-V": {"on_each_member's_sign": {"agree": 4, "disagree": 0}, "on_each_pair's_order": {"agree": 5, "disagree": 0, "too_close_to_tell": 1}, "mean_difference": 1.47, "mean_absolute_difference_as_percent_of_the_mean_size": 1.9, "mean_absolute_difference_in_changes_between_members_as_percent_of_their_mean_size": 7.1}, "r²SCAN-D4 against ωB97M-V": {"on_each_member's_sign": {"agree": 4, "disagree": 0}, "on_each_pair's_order": {"agree": 5, "disagree": 0, "too_close_to_tell": 1}, "mean_difference": -7.1, "mean_absolute_difference_as_percent_of_the_mean_size": 9.3, "mean_absolute_difference_in_changes_between_members_as_percent_of_their_mean_size": 10.6}, "ωB97M(2) against ωB97M-V": {"on_each_member's_sign": {"agree": 4, "disagree": 0}, "on_each_pair's_order": {"agree": 4, "disagree": 0, "too_close_to_tell": 2}, "mean_difference": -0.675, "mean_absolute_difference_as_percent_of_the_mean_size": 2.1, "mean_absolute_difference_in_changes_between_members_as_percent_of_their_mean_size": 11.7}, "CCSD(T) against ωB97M-V": {"on_each_member's_sign": {"agree": 4, "disagree": 0}, "on_each_pair's_order": {"agree": 4, "disagree": 0, "too_close_to_tell": 2}, "mean_difference": 3.22, "mean_absolute_difference_as_percent_of_the_mean_size": 7.0, "mean_absolute_difference_in_changes_between_members_as_percent_of_their_mean_size": 31.0}}}, {"quantity": "the saddle point's enthalpy over the separate reactants at 298 K, in kJ/mol", "methods_and_checks": ["Single points, in Gaussian bases, on PBE0-D3(BJ) structures, with shared vibrational and spin–orbit terms. CCSD(T) is in a triple-zeta basis, with MP2's correction to quadruple zeta. A member may never have been made. The check that follows covers only the members that are marked as within it. A check on 9 measured activation energies (of β-hydride elimination from alkyls of B, Al and Ga, and of the decay of SiH4, Si2H6 and GeH4) missed its marks, as only 5 gave a saddle in PBE0. With ωB97M-V added for such saddles, 9 of the same cases give one, and ωB97M-V is off by a mean of 10 kJ/mol (6.3%), and most on Si2H6, whose saddle lies under its products. Its changes between like molecules are 83% off, and too few are clear for a verdict. Any complex of the two reactants isn't calculated here. Where a Lewis acid meets a base such as NH3 or H2O, the barrier from their complex can be higher by 100 kJ/mol or more."], "members": [{"member": "B(NEt2)3", "ωB97M-V": 35.6, "PBE0-D3(BJ)": 40.4, "r²SCAN-D4": 29.9, "ωB97M(2)": 39.8, "CCSD(T)": 45.8}, {"member": "Ga(NEt2)3", "note": "The saddle lies below the separate reactants, which first bind to each other.", "ωB97M-V": -48.0, "PBE0-D3(BJ)": -51.4, "r²SCAN-D4": -57.6, "ωB97M(2)": -45.7}], "agreement": {"margin": 4.0, "all methods": {"on_each_member's_sign": {"agree": 2, "disagree": 0}, "on_each_pair's_order": {"agree": 1, "disagree": 0}}, "PBE0-D3(BJ) against ωB97M-V": {"on_each_member's_sign": {"agree": 2, "disagree": 0}, "on_each_pair's_order": {"agree": 1, "disagree": 0}, "mean_difference": 0.7, "mean_absolute_difference_as_percent_of_the_mean_size": 9.8, "mean_absolute_difference_in_changes_between_members_as_percent_of_their_mean_size": 9.8}, "r²SCAN-D4 against ωB97M-V": {"on_each_member's_sign": {"agree": 2, "disagree": 0}, "on_each_pair's_order": {"agree": 1, "disagree": 0}, "mean_difference": -7.65, "mean_absolute_difference_as_percent_of_the_mean_size": 18.3, "mean_absolute_difference_in_changes_between_members_as_percent_of_their_mean_size": 4.7}, "ωB97M(2) against ωB97M-V": {"on_each_member's_sign": {"agree": 2, "disagree": 0}, "on_each_pair's_order": {"agree": 1, "disagree": 0}, "mean_difference": 3.25, "mean_absolute_difference_as_percent_of_the_mean_size": 7.8, "mean_absolute_difference_in_changes_between_members_as_percent_of_their_mean_size": 2.3}}}]}